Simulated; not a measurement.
{"formula": "InNbO4", "space_group": "P2/c", "property": "cell", "units": {"volume": "Å³ per atom", "a": "Å", "b": "Å", "c": "Å", "β": "degrees"}, "notes": ["The measured volume is a single paper's, mostly at room temperature, and other papers' can differ from it by 1 or 2%.", "A calculated cell leaves out zero-point and thermal expansion, unless its method names them.", "The starting structure is a measured one from the Crystallography Open Database, with 12 atoms in the primitive cell.", "A method without structure_from relaxed the crystal itself. Its time sums all of its runs on this crystal, with any search of magnetic orders. A method with structure_from starts from that ground state, whose runs its time leaves out, and so does one with relaxed_again_from, which then relaxes the crystal by its own method. Runs on elements and free atoms, which many crystals share, are mostly left out too. Machines differ, so like runs' times can differ severalfold. K-points are counted before symmetry."], "calculated": {"the local density approximation": [{"method": "LDA", "program": "our DFT code", "values": {"volume": 11.73, "a": 4.808, "b": 5.739, "c": 5.102, "β": 90.91}, "vCPU_hours": 0.044, "longest_run": "Our DFT code, LDA single point with band energies (12 atoms, 72 k-points, bands at 149 k-points): 9 s on 4 vCPUs (AMD EPYC)"}], "GGAs": [{"method": "AM05", "program": "VASP 6.6.1", "values": {"volume": 12.08, "a": 4.852, "b": 5.808, "c": 5.147, "β": 91}}, {"method": "BLYP", "program": "our DFT code", "values": {"volume": 12.84, "a": 4.93, "b": 5.946, "c": 5.259, "β": 91.04}, "vCPU_hours": 0.048, "longest_run": "Our DFT code, BLYP relaxation (12 atoms, 72 k-points, 8 steps): 9 s on 4 vCPUs (AMD EPYC)"}, {"method": "PBE", "program": "our DFT code", "values": {"volume": 12.46, "a": 4.895, "b": 5.875, "c": 5.2, "β": 91.05}, "vCPU_hours": 0.048, "longest_run": "Our DFT code, PBE relaxation (12 atoms, 72 k-points, 8 steps): 9 s on 4 vCPUs (AMD EPYC)"}, {"method": "PBEsol", "program": "our DFT code", "values": {"volume": 12.05, "a": 4.85, "b": 5.796, "c": 5.143, "β": 91}, "vCPU_hours": 0.047, "longest_run": "Our DFT code, PBEsol single point (12 atoms, 256 k-points): 9 s on 4 vCPUs (AMD EPYC)"}, {"method": "revPBE", "program": "our DFT code", "values": {"volume": 12.69, "a": 4.922, "b": 5.92, "c": 5.226, "β": 91.09}, "vCPU_hours": 0.046, "longest_run": "Our DFT code, revPBE single point (12 atoms, 256 k-points): 9 s on 4 vCPUs (AMD EPYC)"}, {"method": "RPBE", "program": "our DFT code", "values": {"volume": 12.78, "a": 4.932, "b": 5.937, "c": 5.236, "β": 91.1}, "vCPU_hours": 0.047, "longest_run": "Our DFT code, RPBE relaxation (12 atoms, 72 k-points, 8 steps): 9 s on 4 vCPUs (AMD EPYC)"}, {"method": "PBEsol, at 300 K with vibrations, on the crystal relaxed again in that", "program": "Our DFT code; the learned potential PET-OMAD; the learned potential PET-MAD; the learned potential PET-OMat", "relaxed_again_from": "r²SCAN", "calculation": "quasi-harmonic phonons", "notes": ["Learned potentials only chose its wavevectors and screened its stability."], "values": {"volume": 12.14}, "details": {"volume": "and 12.05 without them"}, "vCPU_hours": 7.3, "longest_run": "Our DFT code, PBEsol single point (48 atoms, 30 k-points): 50 s on 16 vCPUs (Intel Xeon)"}], "GGAs with dispersion forces": [{"method": "BEEF-vdW", "program": "VASP 6.6.1", "values": {"volume": 12.56, "a": 4.907, "b": 5.895, "c": 5.213, "β": 91.01}}, {"method": "optB86b-vdW", "program": "VASP 6.6.1", "values": {"volume": 12.21, "a": 4.867, "b": 5.825, "c": 5.169, "β": 91.02}}, {"method": "optB88-vdW", "program": "VASP 6.6.1", "values": {"volume": 12.33, "a": 4.878, "b": 5.845, "c": 5.19, "β": 91.03}}, {"method": "PBE+D3", "program": "our DFT code", "values": {"volume": 12.24, "a": 4.87, "b": 5.832, "c": 5.171, "β": 91}, "vCPU_hours": 0.048, "longest_run": "Our DFT code, PBE+D3 single point (12 atoms, 256 k-points): 9 s on 4 vCPUs (AMD EPYC)"}, {"method": "rev-vdW-DF2", "program": "VASP 6.6.1", "values": {"volume": 12.24, "a": 4.869, "b": 5.831, "c": 5.175, "β": 91.01}}, {"method": "revPBE+D3", "program": "our DFT code", "values": {"volume": 12.24, "a": 4.871, "b": 5.835, "c": 5.171, "β": 91}, "vCPU_hours": 0.048, "longest_run": "Our DFT code, revPBE+D3 single point (12 atoms, 256 k-points): 9 s on 4 vCPUs (AMD EPYC)"}, {"method": "rVV10", "program": "VASP 6.6.1", "values": {"volume": 12.57, "a": 4.905, "b": 5.886, "c": 5.226, "β": 91.01}}, {"method": "vdW-DF-cx", "program": "VASP 6.6.1", "values": {"volume": 12.1, "a": 4.856, "b": 5.805, "c": 5.153, "β": 91.02}}, {"method": "vdW-DF2", "program": "VASP 6.6.1", "values": {"volume": 13.04, "a": 4.951, "b": 5.973, "c": 5.293, "β": 91.01}}, {"method": "vdW-DF3-opt2", "program": "VASP 6.6.1", "values": {"volume": 12.19, "a": 4.864, "b": 5.821, "c": 5.168, "β": 91.01}}], "meta-GGAs": [{"method": "LAK", "program": "VASP 6.6.1", "values": {"volume": 12.37, "a": 4.901, "b": 5.844, "c": 5.185, "β": 90.96}}, {"method": "MS2", "program": "VASP 6.6.1", "values": {"volume": 12.08, "a": 4.859, "b": 5.802, "c": 5.143, "β": 90.94}}, {"method": "revTPSS", "program": "VASP 6.6.1", "values": {"volume": 12.21, "a": 4.885, "b": 5.809, "c": 5.163, "β": 91.07}}, {"method": "r²SCAN", "program": "our DFT code", "values": {"volume": 12.09, "a": 4.858, "b": 5.798, "c": 5.153, "β": 91.02}, "vCPU_hours": 0.069, "longest_run": "Our DFT code, r²SCAN single point (12 atoms, 72 k-points, spin-polarised): 11 s on 4 vCPUs (AMD EPYC 9R45)"}, {"method": "r²SCAN", "program": "VASP 6.6.1", "values": {"volume": 12.1, "a": 4.856, "b": 5.799, "c": 5.155, "β": 91.01}}, {"method": "r²SCAN+D3", "program": "our DFT code", "values": {"volume": 12.0, "a": 4.849, "b": 5.777, "c": 5.141, "β": 91.01}, "vCPU_hours": 0.073, "longest_run": "Our DFT code, r²SCAN+D3 single point (12 atoms, 256 k-points): 10 s on 4 vCPUs (AMD EPYC)"}, {"method": "r²SCAN+D4", "program": "our DFT code", "values": {"volume": 12.01, "a": 4.85, "b": 5.78, "c": 5.143, "β": 91.01}, "vCPU_hours": 0.062, "longest_run": "Our DFT code, r²SCAN+D4 single point (12 atoms, 256 k-points): 9 s on 4 vCPUs (AMD EPYC)"}, {"method": "r²SCAN+rVV10", "program": "our DFT code", "values": {"volume": 11.99, "a": 4.849, "b": 5.775, "c": 5.14, "β": 91.01}, "vCPU_hours": 0.068, "longest_run": "Our DFT code, r²SCAN+rVV10 single point (12 atoms, 72 k-points, spin-polarised): 11 s on 4 vCPUs (AMD EPYC)"}, {"method": "SCAN", "program": "VASP 6.6.1", "values": {"volume": 12.03, "a": 4.85, "b": 5.789, "c": 5.144, "β": 90.98}}, {"method": "r²SCAN, at 300 K with vibrations", "program": "Our DFT code; the learned potential PET-OMAD; the learned potential PET-MAD; the learned potential PET-OMat", "structure_from": "r²SCAN", "calculation": "quasi-harmonic phonons", "notes": ["Learned potentials only chose its wavevectors and screened its stability."], "values": {"volume": 12.19}, "details": {"volume": "and 12.09 without them"}, "vCPU_hours": 7.3, "longest_run": "Our DFT code, r²SCAN single point (48 atoms, 3×3×3 k-mesh): 36 s on 16 vCPUs (AMD EPYC)"}], "hybrid functionals": [{"method": "B3LYP", "program": "our DFT code", "values": {"volume": 12.36, "a": 4.874, "b": 5.859, "c": 5.195, "β": 91.06}, "vCPU_hours": 0.21, "longest_run": "Our DFT code, B3LYP relaxation (12 atoms, 24 k-points, 7 steps): 18 s on 16 vCPUs (AMD EPYC)"}, {"method": "HSE06", "program": "our DFT code", "values": {"volume": 12.01, "a": 4.844, "b": 5.791, "c": 5.14, "β": 91.1}, "vCPU_hours": 0.19, "H100_GPU_hours": 0.00078, "longest_run": "Our DFT code, HSE06 relaxation (12 atoms, 24 k-points, 6 steps): 16 s on 16 vCPUs (AMD EPYC)"}, {"method": "HSE06+D3", "program": "our DFT code", "values": {"volume": 11.78, "a": 4.82, "b": 5.742, "c": 5.108, "β": 91.08}, "vCPU_hours": 0.28, "longest_run": "Our DFT code, HSE06+D3 relaxation (12 atoms, 24 k-points, 7 steps): 26 s on 16 vCPUs (Intel Xeon)"}, {"method": "HSEsol", "program": "our DFT code", "values": {"volume": 11.75, "a": 4.816, "b": 5.739, "c": 5.102, "β": 91.04}, "vCPU_hours": 0.46, "longest_run": "Our DFT code, HSEsol relaxation (12 atoms, 24 k-points, 4 steps): 55 s on 16 vCPUs (AMD EPYC)"}, {"method": "PBE0", "program": "our DFT code", "values": {"volume": 12.01, "a": 4.844, "b": 5.789, "c": 5.139, "β": 91.1}, "vCPU_hours": 0.24, "longest_run": "Our DFT code, PBE0 relaxation (12 atoms, 24 k-points, 7 steps): 23 s on 16 vCPUs (AMD EPYC)"}, {"method": "r²SCAN0", "program": "our DFT code", "values": {"volume": 11.83, "a": 4.827, "b": 5.749, "c": 5.118, "β": 91.09}, "vCPU_hours": 0.31, "longest_run": "Our DFT code, r²SCAN0 relaxation (12 atoms, 24 k-points, 7 steps): 36 s on 16 vCPUs (AMD EPYC)"}, {"method": "r²SCANh", "program": "our DFT code", "values": {"volume": 11.98, "a": 4.845, "b": 5.777, "c": 5.139, "β": 91.05}, "vCPU_hours": 0.24, "longest_run": "Our DFT code, r²SCANh relaxation (12 atoms, 24 k-points, 6 steps): 23 s on 16 vCPUs (Intel Xeon)"}], "quantum Monte Carlo and coupled clusters": [{"method": "AFQMC", "program": "Our DFT code; VASP 6.6.1", "structure_from": "r²SCAN", "calculation": "AFQMC on the volume", "qualified_as": {"volume": "in a supercell of 12 atoms, carried to the infinite crystal by the RPA"}, "uncertainty_of_the_calculation": {"volume": 0.13}, "notes": ["Our DFT code calculated the energy by auxiliary-field quantum Monte Carlo (AFQMC) at 10.94, 12.09 and 13.37 Å³ per atom, in a supercell of 12 atoms at one k-point, with a basis made from PBEsol's orbitals. VASP carried it to the infinite crystal by the random-phase approximation (RPA) on Hartree–Fock orbitals. The cell's shape changes as it does under a slight pressure in r²SCAN. At each volume, r²SCAN relaxed the atoms."], "values": {"volume": 11.91}}]}, "without_a_value": [{"methods": ["OFR2 in VASP"], "why": "Our set-up doesn't run it."}]}